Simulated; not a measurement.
{"step": "Me-amd* → CH3NC(CH3)NCH2* + H*", "abbreviations": {"Me-amd": "N,N'-dimethylacetamidinate, C4H9N2"}, "face": "NiAl(100)", "about": "Part of a network of reactions for the thermal atomic layer deposition of NiAl on itself. The slab was cut from the crystal at rev-vdW-DF2's lattice (a = 2.881 Å), and is 8.6 Å thick, with its lowest 57% of atoms held and Al outermost. In rev-vdW-DF2 its surface energy is 26% above that of the lowest face that was tried, (110), at chemical potentials midway between those of the film's equilibria with its two neighbouring solids. In rev-vdW-DF2's tests of this slab with Cl, CO and an adatom, a finer k-mesh than the energies' moved an energy of adsorption by up to 0.02 eV (1.4%), a wider cell (where the site was the same) by 0.007 eV (0.4%), and more held layers by 0.03 eV (1.9%), where the percentages are of those energies' mean size.", "method": "Plane-wave PAW DFT in our DFT code. rev-vdW-DF2 made the structures and vibrations, from starts that learned potentials proposed, and r²SCAN+rVV10, optB88-vdW and RPBE are single points on those structures. optB88-vdW is close kin to rev-vdW-DF2, so their agreement shows little, and RPBE has no dispersion, so it binds large fragments too weakly. A star marks what is adsorbed. Each fragment is alone in its cell on a clean face, where a film that grows is crowded and rough. Energies are electronic, with no zero-point energy unless they say so. The slab is Al48Ni36, with its lowest 48 atoms held, in a cell of 1.00 nm² by 25 Å, with a dipole correction. Its k-mesh is 2×2 shifted for structures and 3×3 shifted for energies, which are extrapolated from a Gaussian smearing of 0.2 eV. Each energy had a search for lower electronic states. rev-vdW-DF2's also tested for a magnet, and the other methods have spin only where it found one. Wavenumbers are with the slab held still, so by the reduced mass the stretch of a bond to one of its atoms is too low, by up to about half where that atom is much the lighter. Reactants and products are each at their lowest found, and apart, from runs that aren't among those timed here. Atoms count as bonded within 1.22 times the sum of their covalent radii plus 0.1 Å, and hollows of different stacking aren't told apart.", "search": "The learned potential PET-MAD began 18 scans and 40 guesses with the bonds half made, and refined the lowest, which it also tried at 24 other places. Another learned potential climbed from 32 copies of the lowest tops. DFT tried 2 of the lowest paths, and a lower one may exist. Moves between sites and conformers are taken to be faster than the step. One calculator jumped between all these structures, which is the likely cause of any warning on its trajectory's energy.", "known_errors": ["Against 15 barriers of small molecules on Ru, Rh, Ir and NiAl, derived from measurements (three are those of functionals that match molecular beams, one of them RPBE), the mean absolute error was 0.41 eV (46% of the mean size) in rev-vdW-DF2, 0.50 (55%) in r²SCAN+rVV10, 0.35 (39%) in optB88-vdW and 0.16 (18%) in RPBE. On average rev-vdW-DF2 put the 7 from the gas 0.56 eV (77%) too low, the 5 splittings on the surface 0.29 eV (31%) too low and the 3 recombinations 0.28 eV (22%) too high. In rev-vdW-DF2, 29 differences between them of over 0.2 eV (0.87 on average) were 58% off, and 86% had the right sign. So rev-vdW-DF2 missed our pass mark (0.2 eV and 25%, with differences under 50% off and 85% right in sign). RPBE met it. Trends between faces are barely tested. No measured case had a halogen, a precursor or a large ligand, or was on Mo or a silicide.", "A random 162 steps were searched again on PET-MAD alone, about three times as hard and from another seed. In rev-vdW-DF2 its top was over 0.1 eV lower (about 14% of a typical barrier) in 24, and that much higher in 11. Only 10 of the lower ones were converged saddles that lead to the products, and those were at most 0.5 eV lower.", "As a test of the program alone, VASP made r²SCAN+rVV10 single points on the same structures for 1099 steps of smaller fragments without spin. Its barriers differed from our DFT code's by a mean 0.004 eV (0.6% of their mean size), and by at most 0.03."], "outcome": "The top is a saddle that was converged on DFT's forces, with a negative curvature along its mode. DFT relaxations from its two sides gave the structures before and after it. Those could stop at 0.05 eV/Å, so either may be a shelf and no true minimum.", "top_above_the_reactants_eV": {"rev-vdW-DF2": 0.69, "r²SCAN+rVV10": 0.67, "optB88-vdW": 0.74, "RPBE": 0.75, "range": "0.08 eV, 11% of their mean size (0.07 eV without RPBE)"}, "reaction_energy_eV": {"rev-vdW-DF2": -0.22, "r²SCAN+rVV10": -0.31, "optB88-vdW": -0.21, "RPBE": -0.39, "range": "0.18 eV, 64% of their mean size (0.10 eV without RPBE)", "signs": "agree"}, "rates": {"about": "By transition-state theory, at kT/h over the highest in free energy of the top and the two sides, with no tunnelling, diffusion or count of equivalent paths. Where two fragments meet, a constant is per site, and is to be multiplied by both coverages. The adsorbate's atoms vibrate harmonically on a rigid slab, with imaginary modes and those under 50 cm⁻¹ raised to that, which understates the entropy of what is loosely bound.", "°C": [200, 300, 400], "forward": {"rev-vdW-DF2_zero_point_change_to_the_top_eV": -0.16, "rev-vdW-DF2_prefactor_over_the_top_at_300_°C_per_s": "2.9e+12", "log10_rate_constant_per_s": {"rev-vdW-DF2": [6.8, 7.8, 8.5], "r²SCAN+rVV10": [6.9, 7.9, 8.7], "optB88-vdW": [6.3, 7.4, 8.2], "RPBE": [6.1, 7.3, 8.1], "range": [0.8, 0.6, 0.6], "range_without_RPBE": [0.6, 0.5, 0.5]}}, "backward": {"rev-vdW-DF2_zero_point_change_to_the_top_eV": -0.05, "rev-vdW-DF2_prefactor_over_the_top_at_300_°C_per_s": "1.0e+12", "log10_rate_constant_per_s": {"rev-vdW-DF2": [2.9, 4.5, 5.6], "r²SCAN+rVV10": [2.1, 3.8, 5.1], "optB88-vdW": [2.4, 4.1, 5.3], "RPBE": [0.4, 2.5, 3.9], "range": [2.5, 2.0, 1.7], "range_without_RPBE": [0.8, 0.7, 0.5]}}}, "in_rev-vdW-DF2": {"apart": {"Me-amd*": "N to 2 Al (×2); C to 1 Al", "CH3NC(CH3)NCH2*": "C to 1 Al; N to 1 Al (×2)", "H*": "H to 1 Al"}, "along_the_path": {"before": {"eV_against_the_top_on_the_structures_mesh": -0.58, "parting_C12–H15_Å": 1.11, "bonded": "N to 2 Al; C to 1 Al; N to 1 Al"}, "top": {"eV_against_the_top_on_the_structures_mesh": 0.0, "parting_C12–H15_Å": 1.66, "bonded": "N to 2 Al; C to 1 Al; N to 1 Al; H to 1 Al"}, "after": {"eV_against_the_top_on_the_structures_mesh": -0.28, "parting_C12–H15_Å": 2.75, "bonded": "N to 2 Al; C to 1 Al; N to 1 Al; H to 1 Al"}}, "at_the_top": {"bonds_to_the_slab_Å": {"N5–Al(s)": [1.99, 2.1], "C6–Al(s)": [2.11], "N11–Al(s)": [1.92], "H15–Al(s)": [1.76]}, "own_bonds_Å": {"C1–N5": 1.48, "N5–C6": 1.54, "C6–C7": 1.52, "C6–N11": 1.48, "N11–C12": 1.33}, "bader_charge_e": -2.42, "bader_charges_e": {"C1": 0.29, "N5": -1.45, "C6": 0.0, "C7": 0.01, "N11": -1.37, "C12": 0.52}, "work_function_eV": {"clean": 4.22, "with_it": 3.49}, "largest_move_of_a_slab_atom_Å": 0.25, "wavenumbers_cm-1": "685i 128 138 139 204 248 258 289 320 326 334 362 406 504 567 573 664 717 774 897 988 1019 1037 1056 1073 1102 1139 1192 1252 1349 1384 1387 1423 1436 1440 1455 1478 2895 2907 2969 2971 2974 2986 2997 3077", "structure_Å": "C1 0.00 0.00 2.71; H2 -0.52 -0.73 3.35; H3 -0.73 0.79 2.45; H4 0.82 0.46 3.29; N5 0.52 -0.61 1.46; C6 1.62 -1.65 1.71; C7 1.39 -2.46 2.97; H8 1.47 -1.87 3.90; H9 0.39 -2.92 2.94; H10 2.11 -3.29 3.03; N11 2.90 -0.91 1.70; C12 3.94 -1.14 2.50; H13 3.83 -1.76 3.40; H14 4.71 -0.37 2.54; H15 5.05 -2.10 1.74; Al(s) 0.91 0.85 0.01; Al(s) -0.65 -1.33 0.02; Al(s) 1.75 -2.86 -0.01; Al(s) 3.32 -0.51 -0.13; Al(s) 5.69 -2.19 0.10"}}, "run_times": ["a search for a fragment's poses with the learned potential PET-MAD (99 atoms): 547 s on 16 vCPUs (Intel Xeon).", "a search for a step's saddles with the learned potential PET-MAD (99 atoms): 887 s on 16 vCPUs (Intel Xeon).", "rev-vdW-DF2 search for a saddle and its ends in our DFT code, with the learned potential PET-MAD choosing the steps (99 atoms): 688 s on 16 vCPUs (Intel Xeon).", "rev-vdW-DF2 relaxation of a slab in our DFT code (84 atoms): 53 s on 16 vCPUs (Intel Xeon).", "rev-vdW-DF2 single point on a slab in our DFT code, with a search for lower electronic states, 3 runs (84 to 99 atoms): 25 to 516 s each on 16 vCPUs (AMD EPYC, Intel Xeon).", "r²SCAN+rVV10 single point on a slab in our DFT code, with a search for lower electronic states, 2 runs (84 to 99 atoms): 214 to 404 s each on 16 vCPUs (Intel Xeon).", "optB88-vdW single point on a slab in our DFT code, with a search for lower electronic states, 2 runs (84 to 99 atoms): 37 to 102 s each on 16 vCPUs (AMD EPYC, Intel Xeon).", "RPBE single point on a slab in our DFT code, with a search for lower electronic states, 2 runs (84 to 99 atoms): 44 to 58 s each on 16 vCPUs (Intel Xeon).", "searches for saddles and their ends with a learned potential, and not DFT (99 atoms): 16 s on one shared H100.", "rev-vdW-DF2 force constants of an adsorbate by finite differences in our DFT code, 3 runs (99 atoms): 339 to 411 s each on 16 vCPUs (AMD EPYC)."]}